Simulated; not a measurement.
{"film": "amorphous Si₃N₄", "guest": "In", "method": "Plane-wave PAW DFT in our DFT code, at Γ, in fixed periodic cells with one added atom of the guest. Many starts were proposed by a learned potential, and r²SCAN found every structure here, with a cutoff of 330 eV, coarse grids and a held total spin. Energies are single points at those structures, with a free spin and the program's search for lower electronic states, in r²SCAN, r²SCAN+rVV10 and PBEsol at 570 eV, and in HSE06 and DD-PBE0 at 510 eV. (The cutoffs are smooth, and the program's warnings quote their upper ends, 10% higher.) Another method may prefer another site, spin or path than r²SCAN's. DD-PBE0 is PBE0 with 1/ε∞ of exact exchange, here 0.24. A full shell with a wide gap was tested for a magnetic state only in r²SCAN. There is no spin–orbit coupling, and no thermal or zero-point term. A cell's highest filled and lowest empty Kohn–Sham levels are given where they lie at the guest, shifted for its images, which can put them outside the gap.", "cells": "The film is modelled by 6 periodic cells, with no surface, which were chosen from 32 for a low energy, a wide gap and few dangling bonds. First learned NEP potentials quenched them from the melt at a median rate of about 20 K/ps and a chosen density, with springs against gas molecules, and the learned PET-MAD-S 1.6 annealed those. r²SCAN, in an earlier build of our DFT code, then aged each by keeping whichever of over 100 local disturbances lowered it, and r²SCAN+rVV10 relaxed it to zero stress. This record uses 4 of them.", "check_against_measurements": "We found no measured energy of solution or charge level to check these against. Ten ions' bonds in silica, two silicate glasses and As₂Se₃ were a mean of 3.7% from those in X-ray absorption, and mostly too long, which missed our mark of 3%. The measured ions have compensating charges nearby, which these lack, and six are in a glass of another composition.", "known_errors": "Cells scatter by a median 0.14 eV, and in 10 trials another seed's first search moved the stablest energy by a mean of 0.15 eV (each about 6% of a typical one), and at worst by 0.65 eV. In cells four times as large, 9 energies at charge +1 moved by a mean of 0.02 eV (about 1%), 16 at +2 by 0.10 eV (2%), and 10 at higher charges by 0.25 eV (5%), and at worst by 0.53 eV. About a tenth of charged sites have a potential that is centred away from the guest, and can be further off. VASP's r²SCAN, at the same structures, differed from 21 energies of solution by a mean of 0.04 eV (1.5%). A search twice as hard found a site over 0.1 eV lower for 16 of 81 charges, and ended that much higher for 3. Real films have rarer and deeper sites, and other defects, than a few small cells do, and their density may differ.", "film_alone": {"atoms_in_a_cell": {"N": 64, "Si": 48}, "density_g_per_cm3": 3.08, "r²SCAN_permittivity_at_Γ_as_a_median_of_three_cells": {"static": 8.44, "optical": 4.11}, "gap_at_Γ_eV": {"r²SCAN": 3.44, "r²SCAN+rVV10": 3.4, "PBEsol": 2.91, "HSE06": 4.31, "DD-PBE0": 4.98}, "flaws_summed_over_these_cells": {"N with 4 bonds": 14, "N with 2 bonds": 8, "Si with 5 bonds": 6}}, "definitions": "An energy of solution is that of moving one atom from its own crystal (tetragonal In, relaxed in each semilocal method on a dense mesh), or from the vacuum, to the lowest site found in a cell. Any electrons go to or from the middle of that method's gap. A real contact sets another Fermi level, and each eV higher adds the charge × 1 eV, so a negative energy needn't mean that the metal dissolves. A charge is the whole cell's, and needn't be the guest's oxidation state. Its images are corrected by Kumagai and Oba's scheme. Charges from 0 to +3 were tried. A learned potential relaxed over 100 starts in a cell, in its voids and its bonds, and at each charge r²SCAN relaxed the lowest few and some others. The guest replaces no atom, so a slow reaction with the film could end lower. A charge has values only if r²SCAN leaves no loose electron, hole or spin in the film in at least half of the cells, though the film's own bonds may take up or give a pair of electrons. A level under 0 or over the gap lies in a band. Two of the film's atoms count as bonded up to 0.33 Å over their covalent radii's sum, unless both are Si, Ge, B or P and they share two or more N, O or C neighbours. A bond is listed as broken or made only if their distance also changes by over 0.5 Å, and a metal's contacts with metals, Si or Ge aren't listed.", "stablest_charge_at_mid-gap": {"r²SCAN": "+1", "r²SCAN+rVV10": "+1", "PBEsol": "+1", "HSE06": "+1", "DD-PBE0": "+1"}, "its_mean_energy_of_solution_eV": {"from_its_crystal": {"r²SCAN": 1.45, "r²SCAN+rVV10": 1.23, "PBEsol": 1.25}, "from_the_free_atom": {"r²SCAN": -0.95, "r²SCAN+rVV10": -1.42, "PBEsol": -1.47, "HSE06": -0.91, "DD-PBE0": -0.91}}, "references'_moments_μB": {"the_free_atom": 1.0}, "mean_charge_levels_over_the_valence_edge_eV": {"r²SCAN": {"+3/+1": 0.43}, "r²SCAN+rVV10": {"+3/+2": 0.42, "+2/+1": 0.43}, "PBEsol": {"+3/+1": 0.27}, "HSE06": {"+3/+1": 1.05}, "DD-PBE0": {"+3/+1": 1.39}}, "methods_agree_on": {"the_stablest_charge": true, "the_sign_from_its_crystal": true, "the_sign_from_the_free_atom": true}, "by_charge": {"+1": {"mean_from_its_crystal_eV": {"r²SCAN": 1.45, "r²SCAN+rVV10": 1.23, "PBEsol": 1.25}, "mean_from_the_free_atom_eV": {"r²SCAN": -0.95, "r²SCAN+rVV10": -1.42, "PBEsol": -1.47, "HSE06": -0.91, "DD-PBE0": -0.91}, "r²SCAN_lowest_sites": {"cell 1": {"from_its_crystal_eV": 1.19, "charge_correction_in_that_eV": 0.05, "film's_bonds_changed": {"broken": {"Si–N": 6}, "made": {"Si–N": 9}}, "neighbours_Å": "N 2.55", "guest's_Bader_charge_e": 0.76, "cell's_moment_μB": 0, "highest_filled_level": {"over_the_film's_valence_edge_eV": -0.01, "share_on_the_guest": 0.45}, "atoms_within_3.6_Å_of_the_guest_xyz": "N -1.27 1.93 -1.08; N 2.02 1.66 -0.92; N 0.96 2.03 1.68; N 0.12 0.57 -2.84; N -1.44 -2.48 -0.84; N 2.50 -1.57 0.75; N 0.09 -2.62 1.69; Si -2.74 1.06 -1.24; N 1.15 -0.38 2.95; Si 1.56 2.84 0.29; Si 1.70 1.09 -2.55; Si 1.55 -1.88 2.20; N -3.30 -0.34 -0.40; Si -0.28 -3.38 0.19; Si -2.84 -1.98 0.08; Si -0.54 2.47 2.50"}, "cell 2": {"from_its_crystal_eV": 2.22, "charge_correction_in_that_eV": 0.05, "film's_bonds_changed": {"broken": {"Si–N": 5}, "made": {"Si–N": 4}}, "neighbours_Å": "N 2.10, N 2.15, N 2.21, N 2.49, Si 2.53", "guest's_Bader_charge_e": 1.3, "cell's_moment_μB": 0, "highest_filled_level": {"over_the_film's_valence_edge_eV": 0.3, "share_on_the_guest": 0.17}, "atoms_within_3.6_Å_of_the_guest_xyz": "N -1.49 -0.30 1.46; N 1.24 1.67 -0.54; N -1.05 1.00 -1.66; N -0.46 -2.44 -0.08; Si 1.94 -0.71 1.46; Si 0.12 2.19 -1.85; Si -1.62 -2.04 1.20; Si -1.22 -2.11 -1.60; N 1.01 -0.26 2.84; N -2.60 -1.11 -1.23; Si 2.44 1.08 -1.69; Si 1.39 2.80 0.69; Si -0.69 -0.65 3.15; N 0.00 -1.76 -2.83; N 2.70 -0.57 -1.91; Si -2.51 0.38 -2.19; Si 1.13 -3.19 0.07; N -0.21 3.41 0.86; Si 1.70 -1.82 -2.49; N 2.32 -2.42 1.21"}, "cell 3": {"from_its_crystal_eV": 1.21, "charge_correction_in_that_eV": 0.19, "film's_bonds_changed": "none", "neighbours_Å": "N 2.32, N 2.54, N 2.60, N 2.64, Si 2.82", "guest's_Bader_charge_e": 0.78, "cell's_moment_μB": 0, "highest_filled_level": {"over_the_film's_valence_edge_eV": 0.12, "share_on_the_guest": 0.38}, "atoms_within_3.6_Å_of_the_guest_xyz": "N 1.28 -1.57 1.12; N -0.89 -0.33 2.35; N -2.22 -1.31 -0.26; N -0.80 -0.57 -2.45; Si 0.43 0.66 -2.71; Si 0.03 -1.82 2.18; Si 0.06 1.20 2.85; N 1.83 1.37 -2.16; Si 2.10 2.32 0.71; N 1.70 1.58 2.26; N 3.11 1.07 0.00; N 0.76 3.21 0.04; N -3.16 0.81 0.97; Si -1.83 -2.88 -0.37; Si -3.42 -0.18 -0.45; N -0.97 2.43 2.28; N 1.35 -2.29 -2.23; Si -0.24 -2.18 -2.74; N -0.76 -3.25 1.22; Si -2.68 -0.09 2.36; Si -0.72 3.41 0.89"}, "cell 4": {"from_its_crystal_eV": 1.17, "charge_correction_in_that_eV": 0.13, "film's_bonds_changed": {"broken": {"Si–N": 1}, "made": {"Si–N": 1}}, "neighbours_Å": "N 2.24, N 2.72", "guest's_Bader_charge_e": 0.74, "cell's_moment_μB": 0, "highest_filled_level": {"over_the_film's_valence_edge_eV": 0.27, "share_on_the_guest": 0.43}, "atoms_within_3.6_Å_of_the_guest_xyz": "N 0.85 -0.86 1.88; N -0.66 2.08 1.62; N 1.93 -1.97 -0.40; N 1.06 1.70 -1.95; Si 1.25 -2.30 1.14; Si -1.98 2.20 0.51; N -2.91 0.75 0.47; N 2.55 1.65 0.33; N -1.42 2.71 -0.98; Si 1.18 -2.42 -1.89; N -0.45 -2.76 -1.88; Si -0.51 2.28 -2.42; Si 1.82 2.79 -0.77; Si 2.00 0.44 -2.74; Si -0.94 1.22 3.12; N -0.13 -3.38 0.91; N 1.38 -1.18 -3.04"}}}, "+2": {"mean_from_its_crystal_eV": {"r²SCAN": 2.75, "r²SCAN+rVV10": 2.5, "PBEsol": 2.49}, "mean_from_the_free_atom_eV": {"r²SCAN": 0.35, "r²SCAN+rVV10": -0.15, "PBEsol": -0.23, "HSE06": 0.28, "DD-PBE0": 0.28}, "r²SCAN_lowest_sites": {"cell 1": {"from_its_crystal_eV": 2.91, "charge_correction_in_that_eV": 0.51, "film's_bonds_changed": {"broken": {"Si–N": 6}, "made": {"Si–N": 9}}, "neighbours_Å": "N 2.31, N 2.43, N 2.58, N 2.67", "guest's_Bader_charge_e": 1.23, "cell's_moment_μB": 1.0, "guest's_Hirshfeld_moment_μB": 0.5, "lowest_empty_level": {"over_the_film's_valence_edge_eV": 0.12, "share_on_the_guest": 0.49}, "atoms_within_3.6_Å_of_the_guest_xyz": "N -1.37 1.64 -0.86; N 1.84 1.39 -0.76; N 0.76 1.73 1.77; N -0.01 0.32 -2.65; Si 1.42 2.64 0.45; Si 1.59 0.87 -2.45; N 2.33 -1.75 0.88; N -1.56 -2.62 -0.68; Si -2.88 0.83 -1.08; N 1.00 -0.60 3.11; N -0.07 -2.79 1.83; Si 1.39 -2.09 2.35; Si -1.25 1.62 -2.77; Si -1.33 3.21 -0.03; N -3.44 -0.56 -0.22; Si -0.71 2.25 2.67; Si 1.77 0.92 2.97"}, "cell 2": {"from_its_crystal_eV": 3.32, "charge_correction_in_that_eV": 0.41, "film's_bonds_changed": {"broken": {"Si–N": 3}, "made": {"Si–N": 3}}, "neighbours_Å": "N 2.10, N 2.17, N 2.38, N 2.58", "guest's_Bader_charge_e": 1.23, "cell's_moment_μB": 1.0, "guest's_Hirshfeld_moment_μB": 0.37, "highest_filled_level": {"over_the_film's_valence_edge_eV": 1.56, "share_on_the_guest": 0.36}, "lowest_empty_level": {"over_the_film's_valence_edge_eV": 2.46, "share_on_the_guest": 0.29}, "atoms_within_3.6_Å_of_the_guest_xyz": "N -0.50 -1.33 1.54; N -0.02 0.01 -2.17; N 2.37 -0.17 0.17; N 0.85 2.25 0.93; Si -1.56 -0.68 -2.27; N -1.54 -2.08 -1.18; Si 0.89 1.34 -2.48; Si 2.42 1.49 0.87; N -1.67 1.02 2.31; Si -0.32 2.04 2.26; Si -1.85 -0.67 2.42; N -2.48 2.11 -0.04; Si -0.54 -3.04 1.20; N 0.64 -3.35 -0.05; Si -0.13 -3.08 -1.56; N 0.74 2.90 -1.72; Si -3.10 1.15 1.30; Si 0.31 -1.70 3.16; Si 3.34 -0.15 -1.34"}, "cell 3": {"from_its_crystal_eV": 2.53, "charge_correction_in_that_eV": 0.78, "film's_bonds_changed": "none", "neighbours_Å": "N 2.24, N 2.36, N 2.43, N 2.44", "guest's_Bader_charge_e": 1.22, "cell's_moment_μB": 1.0, "guest's_Hirshfeld_moment_μB": 0.46, "highest_filled_level": {"over_the_film's_valence_edge_eV": -0.57, "share_on_the_guest": 0.41}, "lowest_empty_level": {"over_the_film's_valence_edge_eV": 0.55, "share_on_the_guest": 0.44}, "atoms_within_3.6_Å_of_the_guest_xyz": "N 1.38 -1.36 1.12; N -2.07 -1.10 -0.25; N -0.59 -0.29 -2.34; N -0.75 -0.12 2.32; Si 0.15 -1.63 2.21; Si 0.59 0.91 -2.83; Si 0.19 1.41 2.85; Si -1.71 -2.69 -0.35; N 1.92 1.54 -2.11; Si -3.29 0.03 -0.44; N -3.02 1.01 0.98; Si -0.10 -1.96 -2.71; N -0.64 -3.05 1.23; N 1.49 -2.09 -2.22; N 1.83 1.77 2.26; Si 2.24 2.52 0.72; N 3.23 1.26 0.01; N 0.87 3.37 0.03; Si -2.56 0.12 2.38; N -0.84 2.63 2.28"}, "cell 4": {"from_its_crystal_eV": 2.24, "charge_correction_in_that_eV": 0.71, "film's_bonds_changed": {"broken": {"Si–N": 1}, "made": {"Si–N": 1}}, "neighbours_Å": "N 2.10, N 2.44, N 2.48, N 2.54, N 2.67", "guest's_Bader_charge_e": 1.21, "cell's_moment_μB": 1.0, "guest's_Hirshfeld_moment_μB": 0.47, "highest_filled_level": {"over_the_film's_valence_edge_eV": -0.11, "share_on_the_guest": 0.43}, "lowest_empty_level": {"over_the_film's_valence_edge_eV": 1.04, "share_on_the_guest": 0.43}, "atoms_within_3.6_Å_of_the_guest_xyz": "N 0.37 -1.14 1.73; N 2.01 1.38 0.17; N 0.51 1.34 -2.03; N -1.13 1.78 1.43; N 1.41 -2.19 -0.57; Si 0.73 -2.60 0.97; Si 1.31 2.55 -0.95; Si -2.49 1.91 0.34; Si 1.50 0.14 -2.92; N -1.92 2.42 -1.15; Si 1.21 -0.55 3.06; N -3.38 0.45 0.28; Si -1.45 0.93 2.96; Si -1.04 2.00 -2.59; Si 0.67 -2.69 -2.07; Si 2.48 1.85 1.76"}}}, "+3": {"mean_from_its_crystal_eV": {"r²SCAN": 4.03, "r²SCAN+rVV10": 3.78, "PBEsol": 3.62}, "mean_from_the_free_atom_eV": {"r²SCAN": 1.64, "r²SCAN+rVV10": 1.13, "PBEsol": 0.9, "HSE06": 1.3, "DD-PBE0": 1.3}, "r²SCAN_lowest_sites": {"cell 1": {"from_its_crystal_eV": 5.42, "charge_correction_in_that_eV": 1.83, "film's_bonds_changed": "none", "neighbours_Å": "N 2.10, N 2.14, N 2.17, N 2.29", "guest's_Bader_charge_e": 1.71, "cell's_moment_μB": 0, "lowest_empty_level": {"over_the_film's_valence_edge_eV": 1.23, "share_on_the_guest": 0.33}, "atoms_within_3.6_Å_of_the_guest_xyz": "N 0.32 0.33 2.05; N 1.43 -0.38 -1.55; N -1.41 0.96 -1.34; N -0.84 -1.83 -1.09; Si -2.23 -0.68 -1.66; Si 0.87 -2.03 -1.93; N -1.88 1.84 1.33; N 2.56 1.44 0.26; Si 1.95 1.28 1.89; Si -2.67 1.43 -0.17; Si -1.24 1.06 2.73; Si 3.06 0.20 -0.89; Si 0.59 -1.20 2.97; N 1.26 -2.44 1.90; N -3.43 -0.14 -0.44; Si -0.84 2.29 -2.46; Si 1.70 0.68 -3.04; N -0.96 -1.94 2.86"}, "cell 2": {"from_its_crystal_eV": 3.16, "charge_correction_in_that_eV": 1.26, "film's_bonds_changed": {"broken": {"Si–N": 3}, "made": {"Si–N": 3}}, "neighbours_Å": "N 2.01, N 2.03, N 2.20, N 2.44", "guest's_Bader_charge_e": 1.7, "cell's_moment_μB": 0, "atoms_within_3.6_Å_of_the_guest_xyz": "N -0.70 -1.14 1.50; N -0.34 0.30 -1.98; N 2.19 -0.05 0.15; N 0.57 2.23 0.83; N -1.74 -1.90 -1.17; Si 2.23 1.61 0.84; Si -1.81 -0.52 -2.27; Si 0.66 1.52 -2.49; Si -0.53 2.18 2.24; N -1.88 1.18 2.27; Si -2.07 -0.50 2.40; Si -0.76 -2.89 1.18; N 0.44 -3.19 -0.06; Si -0.35 -2.93 -1.57; Si 3.14 -0.02 -1.39; N 1.79 -1.04 2.76; Si 2.82 -1.39 1.45; N -2.66 2.24 -0.07; Si 0.11 -1.52 3.15; N 2.28 0.88 -2.54; N 0.54 3.08 -1.76"}, "cell 3": {"from_its_crystal_eV": 4.45, "charge_correction_in_that_eV": 1.74, "film's_bonds_changed": {"broken": {"Si–N": 1}, "made": {"Si–N": 1}}, "neighbours_Å": "N 2.13, N 2.16, N 2.23, N 2.42", "guest's_Bader_charge_e": 1.7, "cell's_moment_μB": 0, "lowest_empty_level": {"over_the_film's_valence_edge_eV": 0.56, "share_on_the_guest": 0.41}, "atoms_within_3.6_Å_of_the_guest_xyz": "N 1.58 -0.75 1.22; N -2.09 -0.48 -0.21; N -0.42 0.38 -2.15; N -0.57 0.51 2.29; Si 0.33 -1.04 2.35; N -0.39 -2.43 1.55; Si -0.01 -1.34 -2.64; N 1.58 -1.48 -2.10; Si -2.36 -2.01 -0.73; Si 0.75 1.57 -2.75; N -1.10 -2.41 -1.90; Si -3.20 0.76 -0.36; N -2.84 1.68 1.05; Si -2.40 0.75 2.44; Si 0.34 2.04 2.89"}, "cell 4": {"from_its_crystal_eV": 3.11, "charge_correction_in_that_eV": 1.61, "film's_bonds_changed": {"broken": {"Si–N": 1}, "made": {"Si–N": 1}}, "neighbours_Å": "N 2.08, N 2.12, N 2.28, N 2.28", "guest's_Bader_charge_e": 1.68, "cell's_moment_μB": 0, "atoms_within_3.6_Å_of_the_guest_xyz": "N 1.29 1.10 1.21; N -1.96 0.08 -0.80; N 1.54 0.89 -1.43; N 0.15 -2.10 0.89; Si 2.09 1.84 -0.04; N 1.11 -1.75 -1.99; Si 0.78 -2.87 -0.62; Si 0.86 0.95 2.84; Si 2.36 -0.52 -2.01; Si -2.98 0.90 0.51; Si -2.18 -1.63 -1.60; N 0.34 -0.61 3.09; Si 1.13 -1.95 2.40; Si -2.09 1.43 -2.23; N -2.56 0.48 2.16; Si -1.52 -2.60 1.59; N -1.17 -3.00 -1.16; N -0.57 2.30 -2.50; N -2.29 2.44 0.90; Si 1.14 2.45 -2.20"}}}}, "charges_with_no_value": {"0": "In r²SCAN much of the spin lies in the film, away from the guest, in most or all of the cells."}, "doubts": ["Some of these results are doubtful; see the notes after them."], "notes_on_the_results": {"doubts": ["At charge +1 in cell 1, the guest binds to or undoes a flaw of the cell's own (N with 2 bonds, N with 4 bonds, Si with 5 bonds), which may hold some of the charge, and may be rarer in a real film.", "At charge +1 in cell 1, the film ends 0.45 eV lower in r²SCAN once the guest is taken out again, and that gain isn't counted.", "At charge +1 in cell 2, the guest binds to or undoes a flaw of the cell's own (N with 2 bonds, N with 4 bonds), which may hold some of the charge, and may be rarer in a real film.", "At charge +1 in cell 3, the guest binds to or undoes a flaw of the cell's own (N with 2 bonds), which may hold some of the charge, and may be rarer in a real film.", "At charge +1 in cell 4, the guest binds to or undoes a flaw of the cell's own (N with 2 bonds), which may hold some of the charge, and may be rarer in a real film.", "At charge +2 in cell 1, the guest binds to or undoes a flaw of the cell's own (N with 2 bonds, N with 4 bonds, Si with 5 bonds), which may hold some of the charge, and may be rarer in a real film.", "At charge +2 in cell 1, the film ends 0.45 eV lower in r²SCAN once the guest is taken out again, and that gain isn't counted.", "At charge +2 in cell 2, the guest binds to or undoes a flaw of the cell's own (N with 2 bonds, N with 4 bonds), which may hold some of the charge, and may be rarer in a real film.", "At charge +2 in cell 3, the guest binds to or undoes a flaw of the cell's own (N with 2 bonds), which may hold some of the charge, and may be rarer in a real film.", "At charge +2 in cell 4, the guest binds to or undoes a flaw of the cell's own (N with 2 bonds), which may hold some of the charge, and may be rarer in a real film.", "At charge +3 in cell 2, the guest binds to or undoes a flaw of the cell's own (N with 2 bonds, N with 4 bonds), which may hold some of the charge, and may be rarer in a real film.", "At charge +3 in cell 3, the guest binds to or undoes a flaw of the cell's own (N with 2 bonds, N with 4 bonds), which may hold some of the charge, and may be rarer in a real film.", "At charge +3 in cell 4, the guest binds to or undoes a flaw of the cell's own (N with 2 bonds), which may hold some of the charge, and may be rarer in a real film."]}, "run_times": ["the guest's starting places, by geometry alone, 4 runs: 7 to 8 s each on 4 vCPUs (AMD EPYC).", "relaxations with a learned potential, and not DFT, 32 runs (113 atoms): 5 to 29 s each on one shared H100.", "relaxations at each charge, in r²SCAN at the searches' cutoff, in our DFT code, 4 runs (113 atoms): 778 to 1,395 s each on 8 vCPUs (AMD EPYC).", "single points in r²SCAN, then r²SCAN+rVV10, then PBEsol, with the search for lower states, in our DFT code, 16 runs (112 to 113 atoms): 45 to 418 s each on 8 vCPUs (AMD EPYC, Intel Xeon).", "single points in HSE06, then DD-PBE0, with the search for lower states, in our DFT code, 16 runs (112 to 113 atoms): 12 to 34 s each on one H200.", "relaxations at each charge, in r²SCAN at the searches' cutoff, in our DFT code, 2 runs (113 atoms): 74 to 105 s each on 4 vCPUs (AMD EPYC).", "relaxations of the film with the guest taken out, in r²SCAN at the searches' cutoff, in our DFT code, 4 runs (112 atoms): 125 to 194 s each on 4 vCPUs (AMD EPYC).", "single points in r²SCAN, with the search for lower states, in our DFT code, 3 runs (112 atoms): 62 to 91 s each on 8 vCPUs (AMD EPYC).", "the free atom in r²SCAN, in our DFT code (1 atoms): 252 s on 8 vCPUs (AMD EPYC).", "the free atom in r²SCAN+rVV10, in our DFT code (1 atoms): 210 s on 8 vCPUs (AMD EPYC).", "the free atom in PBEsol, in our DFT code (1 atoms): 164 s on 8 vCPUs (AMD EPYC).", "the free atom in HSE06, in our DFT code (1 atoms): 143 s on 8 vCPUs (AMD EPYC).", "the free atom in DD-PBE0, in our DFT code (1 atoms): 154 s on 8 vCPUs (AMD EPYC).", "the guest's own crystal, relaxed in r²SCAN, in our DFT code (1 atoms): 46 s on 8 vCPUs (AMD EPYC).", "the guest's own crystal, relaxed in r²SCAN+rVV10, in our DFT code (1 atoms): 32 s on 8 vCPUs (AMD EPYC).", "the guest's own crystal, relaxed in PBEsol, in our DFT code (1 atoms): 26 s on 8 vCPUs (AMD EPYC)."]}